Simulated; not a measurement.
{"formula": "TlAlF4", "space_group": "P4/mmm", "property": "band gap under pressure", "method": {"name": "r²SCAN, from cells of slightly less and more volume with the shape and atoms relaxed, at 0 K", "program": "dft", "known_error": "In our tests of r²SCAN on nine mostly stiff crystals without moments, the gap's dE/d ln V was on average 1.0 eV from the measured one and its dE/dP 7 meV per GPa, though a soft crystal's error per GPa can be many times that."}, "notes": ["The slopes leave out spin–orbit coupling, which can change them.", "The remaining notes are on the crystal's structure and ground state.", "A real form can lie above another if it is made at high pressure or temperature. DFT can also misrank two forms, as r²SCAN puts rutile above anatase, and hcp Co above bcc.", "Without spin–orbit coupling, the gap in r²SCAN of a halide of Tl or Pb is typically about 10% too narrow.", "With spin–orbit coupling a gap in r²SCAN is usually too narrow, so it needn't be nearer the real one than the gap without."], "caution": "Some of these results are doubtful; see the notes after them.", "values": {"gap_slope_with_pressure_meV_per_GPa": 1.2, "gap_slope_with_log_volume_eV": -0.08, "least_direct_gap_slope_with_log_volume_eV": 0.64, "hydrostatic_bulk_modulus_GPa": 65.9}, "structure": {"cell": {"a": 3.645, "c": 6.317}, "sites": [["Tl", "1a", 0, 0, 0], ["Al", "1d", 0.5, 0.5, 0.5], ["F", "2e", 0, 0.5, 0.5], ["F", "2h", 0.5, 0.5, 0.2195]], "relaxed_in": "r²SCAN", "starting_structure": "a calculated one from the Materials Project"}, "ground_state": {"method": "r²SCAN", "program": "dft", "energy_above_hull_meV_per_atom": 7, "band_gap_eV": 4.75, "band_gap_with_spin_orbit_eV": 4.49, "magnetic_order": "none"}, "notes_on_the_results": {"notes": ["With 2% less and more volume (steps of 0.02 in ln V), and the shape and atoms relaxed, the pressure changes by +1.39 and −1.25 GPa, which is a bulk modulus of 65.9 GPa. Each 1% of volume changes a by 0.22% and c by 0.56%.", "The r²SCAN gap changes by −2 meV when squeezed and by −5 meV when stretched, so dE/d ln V is −0.08 eV and dE/dP is 1.2 meV per GPa. The two sides differ, so that slope is rough.", "The least direct gap changes by −15 meV when squeezed and by +11 meV when stretched, so its dE/d ln V is 0.64 eV and its dE/dP is −9.8 meV per GPa.", "A slope of under 1 eV in the volume is within the method's error, so even its sign is unsure.", "The remaining notes are on the crystal's structure and ground state.", "The crystal lies 7 meV per atom above another structure of this formula, one from the Materials Project in space group C2/c."]}, "run_times": {"this_property": ["r²SCAN relaxation in a fixed cell, 5 runs (6 atoms, 400 k-points): from 7 s (1 step) to 12 s (3 steps) on 4 vCPUs (AMD EPYC), summing to 46 s.", "r²SCAN single point with band energies, 3 runs (6 atoms, 100 k-points): from 4 s (bands at 45 k-points) to 6 s (bands at 46 k-points) on 4 vCPUs (AMD EPYC), summing to 15 s.", "Together these used 4.1 vCPU-minutes."]}}